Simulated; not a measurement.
{"material": "amorphous SiO₂/largely crystalline HfO₂ with an oxide layer of 75% Ca and 25% Mg", "family": "dipole layers between amorphous silica and largely crystalline hafnia", "design": {"dopant": "Ca", "codopant": "Mg", "share": 25}, "added_cations_1e14_per_cm2": {"Ca": 5.44, "Mg": 1.81}, "method": "Learned potentials made this structure. NEP89 quenched the two films, and PET-MAD relaxed them, and then, with every mass set to 25 u, melted the middle of the stack at 5000 K, held it at 3200 K for 4.5 ps, cooled it to 1400 K in 9 ps and then to 100 K, and relaxed it. r²SCAN at 500 eV (PAW, Γ point, dipole correction) then relaxed it for up to 12 steps, towards 0.12 eV/Å. Atoms tagged 0 stayed where the potentials put them, and those tagged 2 moved as one body. The undoped stacks' and crystalline oxides' values were calculated beforehand in the DFT code, with the same PAW files. A threshold shift is the vacuum step of a blank, which is the same stack with a layer of HfO₂, less this stack's.", "check_against_measurements": "This method missed its check: for six elements, differences between mean shifts were 0.32 V off, where 0.25 was allowed and predicting no change gives 0.44. That supports a large change's direction, and not its size. The other quantities are unchecked. No measured shift was compared for Ca.", "limits": "There is no silicon channel, gate metal or fixed charge, and the layer was put at the interface by hand. The potentials have no explicit long-range electrostatics. PET-MAD's energies favour large dipoles more than r²SCAN's do, so it probably exaggerates differences between layers. The slab's free faces can set its gap. The melt's height is fixed by an assumed volume for each oxide, which the added thickness mostly repeats.", "note": "This is one small glass. Its step scatters from glass to glass by 0.6 to 1.2 V, depending on the layer, so only the mean of many is a prediction. A state's shares are as the DFT code divides it among the atoms, and another division would give other shares.", "zero_of_the_shifts": "The blank only adds HfO₂ to HfO₂, which should shift nothing, yet its vacuum step lies 0.26 ± 0.05 V from that of the stack with no layer, for an unknown cause. So the zero of these shifts is unsure by about that much, and those from the blank were mostly more negative than the measured ones.", "threshold_shift_of_all_cells_V": {"mean": -0.756, "standard_error": 0.079, "cells": 127, "mean_from_the_stack_with_no_layer": -0.495}, "r2SCAN": {"vacuum_step_hafnia_less_silica_eV": -0.637, "slab_gap_eV": 4.469, "highest_filled_state_shares": {"O": 0.94, "Si": 0.0, "Hf": 0.03, "Ca": 0.02, "Mg": 0.01}, "lowest_empty_state_shares": {"O": 0.43, "Si": 0.01, "Hf": 0.55, "Ca": 0.01, "Mg": 0.0}, "threshold_shift_V": -1.023, "largest_force_left_eV_per_angstrom": 0.096, "dopants": {"Ca": {"effective_coordination_number": 4.59, "oxygen_bond_angstrom": 2.341, "share_of_its_oxygens_on_Si": 0.62, "share_of_its_oxygens_on_Hf": 0.5}, "Mg": {"effective_coordination_number": 4.33, "oxygen_bond_angstrom": 2.037, "share_of_its_oxygens_on_Si": 0.56, "share_of_its_oxygens_on_Hf": 0.67}}, "Si_O_Si_bridges": 41, "oxygens_on_one_Si": 14, "O_O_bonds": 0}, "structure_from_the_learned_potentials": {"cell_angstrom": [10.5, 10.5, 29.0], "elements": "O O O O O O Si O O O O Si O Si O O O O O O Si Si O O O Si O O Si Si O O Si O O O Si Si O O O Si O Si O Si O O O O O Si Si Si O O Si Si O Si O Si O Si O O O Si O O O Si O Hf Hf O O Hf O Hf Hf O O Hf O O Hf O O O O O Hf Hf Hf O O O O O O Hf O Hf O O O Hf O Hf O Hf Hf Hf O O Hf O O O O O O Hf O O O O O O O O Hf O O O Hf Hf O O Hf Hf O O Ca Mg Ca O O O Ca O Ca O Mg Ca O Ca O O", "tags": "0111001010010010101010111001010000101100101101000110011100100100110111011222112211222222211111112221222212221112211111212111122211211221212221111111111111111111", "positions_angstrom": [[5.513, 0.102, 5.811], [9.744, 0.914, 10.28], [7.658, 2.029, 17.493], [6.103, 6.94, 10.641], [1.048, 9.253, 6.574], [4.401, 6.578, 8.699], [4.335, 3.554, 9.955], [0.268, 1.223, 5.769], [6.592, 8.955, 12.572], [9.171, 1.807, 7.756], [7.974, 6.078, 5.641], [4.462, 2.005, 12.6], [6.774, 4.021, 6.62], [9.333, 6.546, 8.383], [8.261, 0.41, 12.346], [2.059, 8.61, 8.888], [8.744, 8.848, 10.915], [5.366, 3.629, 8.701], [9.486, 6.578, 9.999], [2.837, 3.448, 9.261], [5.073, 7.67, 9.642], [8.251, 4.642, 6.42], [4.533, 4.864, 10.938], [7.02, 4.8, 12.104], [4.141, 3.446, 13.325], [6.03, 10.327, 8.825], [4.247, 4.987, 6.657], [6.564, 10.443, 10.345], [10.263, 1.562, 8.908], [2.248, 8.792, 10.443], [8.074, 7.434, 7.828], [4.642, 2.486, 6.402], [9.298, 1.867, 6.135], [9.106, 3.44, 5.698], [1.733, 2.329, 11.327], [2.879, 0.58, 6.31], [7.498, 9.73, 11.523], [8.814, 1.322, 16.442], [4.71, 0.629, 8.284], [7.489, 8.835, 5.714], [5.673, 1.299, 13.286], [4.408, 0.924, 6.694], [0.926, 8.157, 11.101], [1.865, 0.895, 12.004], [7.22, 0.104, 7.771], [4.314, 3.626, 14.997], [5.75, 8.758, 8.587], [9.016, 5.047, 7.809], [2.831, 7.26, 6.753], [0.412, 0.507, 12.595], [2.388, 10.304, 10.941], [1.318, 0.357, 6.69], [1.547, 7.996, 7.48], [1.497, 3.518, 10.227], [9.746, 2.66, 16.295], [1.234, 4.834, 11.072], [7.268, 7.373, 6.395], [4.265, 6.544, 7.077], [9.724, 6.937, 12.62], [5.257, 3.793, 7.088], [1.049, 0.831, 8.227], [5.775, 5.711, 11.754], [5.643, 7.14, 6.434], [7.098, 10.354, 6.159], [4.535, 2.284, 10.985], [3.845, 8.245, 10.706], [0.276, 7.023, 7.763], [9.582, 1.235, 11.902], [4.96, 6.477, 12.948], [0.229, 3.082, 9.326], [8.124, 0.929, 5.497], [9.842, 7.686, 11.234], [3.926, 10.142, 17.486], [0.442, 1.873, 23.072], [0.442, 7.128, 23.07], [5.694, 3.026, 23.494], [0.554, 9.127, 18.262], [3.411, 0.249, 15.315], [9.196, 8.277, 23.495], [9.193, 9.712, 21.966], [0.349, 0.501, 19.219], [9.029, 9.928, 19.808], [2.187, 8.275, 23.496], [7.442, 7.129, 23.075], [7.441, 0.623, 21.486], [3.941, 0.623, 21.483], [2.192, 4.462, 21.973], [5.692, 8.277, 23.503], [9.192, 5.835, 23.444], [5.752, 5.052, 19.879], [5.589, 7.892, 16.085], [5.828, 3.508, 15.494], [5.666, 8.735, 17.863], [3.84, 7.139, 15.119], [7.372, 0.814, 19.233], [4.309, 7.549, 18.685], [7.445, 3.35, 21.679], [3.942, 5.874, 21.488], [0.445, 5.866, 21.491], [4.279, 9.227, 14.382], [0.444, 3.34, 21.681], [3.941, 7.125, 23.075], [5.689, 0.585, 23.44], [2.191, 9.71, 21.965], [3.113, 1.056, 13.059], [0.442, 8.59, 21.672], [2.195, 5.833, 23.445], [5.694, 4.466, 21.969], [2.367, 9.884, 19.855], [3.906, 0.834, 19.336], [3.55, 5.069, 15.125], [5.692, 9.714, 21.971], [9.196, 4.464, 21.972], [7.575, 5.928, 19.38], [4.11, 4.43, 17.819], [9.182, 4.654, 19.901], [0.481, 5.753, 19.402], [5.635, 9.998, 19.762], [2.19, 3.022, 23.501], [5.544, 1.961, 18.991], [3.942, 3.348, 21.684], [2.039, 6.942, 19.225], [2.202, 4.531, 19.889], [3.858, 5.644, 19.32], [3.446, 2.358, 15.636], [9.191, 0.583, 23.439], [3.943, 8.597, 21.686], [0.441, 0.616, 21.487], [7.266, 10.006, 17.656], [9.701, 0.316, 17.368], [7.441, 5.876, 21.491], [7.527, 4.657, 17.85], [9.029, 8.728, 17.847], [9.192, 3.025, 23.498], [5.69, 5.835, 23.443], [7.171, 7.652, 18.55], [7.442, 1.879, 23.068], [2.437, 8.552, 18.183], [7.441, 8.597, 21.684], [2.191, 0.58, 23.437], [3.941, 1.875, 23.069], [9.157, 3.505, 18.064], [2.081, 1.626, 18.728], [1.668, 10.22, 15.362], [2.179, 3.409, 17.311], [4.715, 8.451, 12.632], [0.643, 8.299, 14.729], [2.511, 7.34, 13.669], [8.121, 0.794, 15.125], [9.108, 8.342, 15.949], [9.296, 4.845, 11.685], [9.492, 6.99, 18.896], [7.381, 2.573, 13.855], [9.373, 1.973, 19.393], [5.899, 3.47, 17.547], [2.795, 5.388, 12.653], [0.344, 4.583, 17.808], [7.252, 9.205, 14.818], [9.322, 2.728, 12.363], [2.447, 7.662, 16.39]]}, "structure_after_r2SCAN": {"cell_angstrom": [10.5, 10.5, 29.0], "elements": "O O O O O O Si O O O O Si O Si O O O O O O Si Si O O O Si O O Si Si O O Si O O O Si Si O O O Si O Si O Si O O O O O Si Si Si O O Si Si O Si O Si O Si O O O Si O O O Si O Hf Hf O O Hf O Hf Hf O O Hf O O Hf O O O O O Hf Hf Hf O O O O O O Hf O Hf O O O Hf O Hf O Hf Hf Hf O O Hf O O O O O O Hf O O O O O O O O Hf O O O Hf Hf O O Hf Hf O O Ca Mg Ca O O O Ca O Ca O Mg Ca O Ca O O", "tags": "0111001010010010101010111001010000101100101101000110011100100100110111011222112211222222211111112221222212221112211111212111122211211221212221111111111111111111", "positions_angstrom": [[5.513, 0.102, 5.811], [9.751, 0.91, 10.271], [7.65, 1.949, 17.319], [6.118, 6.916, 10.603], [1.048, 9.253, 6.574], [4.401, 6.578, 8.699], [4.333, 3.546, 9.942], [0.268, 1.223, 5.769], [6.595, 8.925, 12.485], [9.171, 1.807, 7.756], [7.974, 6.078, 5.641], [4.474, 1.98, 12.534], [6.774, 4.021, 6.62], [9.333, 6.546, 8.383], [8.268, 0.403, 12.304], [2.059, 8.61, 8.888], [8.75, 8.857, 10.852], [5.366, 3.629, 8.701], [9.477, 6.568, 9.994], [2.837, 3.448, 9.261], [5.081, 7.666, 9.632], [8.251, 4.642, 6.42], [4.539, 4.856, 10.918], [7.036, 4.774, 12.046], [4.137, 3.426, 13.228], [6.03, 10.327, 8.825], [4.247, 4.987, 6.657], [6.568, 10.475, 10.33], [10.263, 1.562, 8.908], [2.245, 8.774, 10.443], [8.074, 7.434, 7.828], [4.642, 2.486, 6.402], [9.298, 1.867, 6.135], [9.106, 3.44, 5.698], [1.725, 2.322, 11.298], [2.879, 0.58, 6.31], [7.508, 9.735, 11.477], [8.8, 1.248, 16.255], [4.71, 0.629, 8.284], [7.489, 8.835, 5.714], [5.683, 1.277, 13.217], [4.408, 0.924, 6.694], [0.911, 8.147, 11.08], [1.861, 0.892, 11.976], [7.22, 0.104, 7.771], [4.305, 3.621, 14.893], [5.75, 8.758, 8.587], [9.016, 5.047, 7.809], [2.831, 7.26, 6.753], [0.415, 0.511, 12.583], [2.371, 10.289, 10.92], [1.318, 0.357, 6.69], [1.547, 7.996, 7.48], [1.488, 3.515, 10.207], [9.673, 2.613, 16.04], [1.216, 4.83, 11.049], [7.268, 7.373, 6.395], [4.265, 6.544, 7.077], [9.693, 6.962, 12.601], [5.257, 3.793, 7.088], [1.049, 0.831, 8.227], [5.793, 5.693, 11.719], [5.643, 7.14, 6.434], [7.098, 10.354, 6.159], [4.545, 2.253, 10.924], [3.852, 8.241, 10.68], [0.276, 7.023, 7.763], [9.589, 1.233, 11.889], [5.008, 6.465, 12.921], [0.224, 3.085, 9.304], [8.124, 0.929, 5.497], [9.829, 7.692, 11.207], [3.946, 10.071, 17.308], [0.445, 1.786, 22.863], [0.446, 7.041, 22.861], [5.698, 2.939, 23.284], [0.558, 9.055, 18.076], [3.435, 0.232, 15.213], [9.2, 8.191, 23.286], [9.197, 9.626, 21.757], [0.355, 0.433, 19.019], [9.026, 9.857, 19.6], [2.191, 8.189, 23.287], [7.445, 7.042, 22.866], [7.445, 0.537, 21.276], [3.945, 0.537, 21.274], [2.196, 4.375, 21.764], [5.696, 8.19, 23.293], [9.196, 5.748, 23.234], [5.758, 4.956, 19.664], [5.616, 7.784, 15.934], [5.828, 3.522, 15.361], [5.676, 8.658, 17.699], [3.871, 7.116, 14.979], [7.378, 0.73, 19.042], [4.31, 7.483, 18.519], [7.449, 3.263, 21.469], [3.946, 5.788, 21.279], [0.449, 5.78, 21.281], [4.328, 9.216, 14.314], [0.447, 3.254, 21.472], [3.945, 7.039, 22.865], [5.693, 0.499, 23.231], [2.195, 9.624, 21.756], [3.129, 1.038, 13.0], [0.446, 8.504, 21.463], [2.199, 5.747, 23.235], [5.697, 4.38, 21.76], [2.382, 9.799, 19.656], [3.919, 0.756, 19.15], [3.52, 5.055, 14.986], [5.695, 9.627, 21.762], [9.2, 4.377, 21.763], [7.582, 5.85, 19.182], [4.118, 4.393, 17.613], [9.182, 4.563, 19.687], [0.477, 5.666, 19.197], [5.642, 9.917, 19.56], [2.194, 2.936, 23.292], [5.541, 1.889, 18.818], [3.946, 3.262, 21.475], [2.029, 6.851, 18.992], [2.205, 4.442, 19.665], [3.86, 5.58, 19.127], [3.467, 2.34, 15.532], [9.195, 0.496, 23.23], [3.947, 8.51, 21.476], [0.445, 0.53, 21.278], [7.272, 9.928, 17.456], [9.713, 0.259, 17.17], [7.445, 5.789, 21.282], [7.54, 4.604, 17.639], [9.039, 8.651, 17.676], [9.196, 2.938, 23.289], [5.694, 5.748, 23.234], [7.18, 7.581, 18.372], [7.446, 1.793, 22.859], [2.44, 8.482, 17.999], [7.445, 8.511, 21.475], [2.194, 0.494, 23.228], [3.945, 1.789, 22.86], [9.15, 3.437, 17.847], [2.089, 1.54, 18.538], [1.697, 10.189, 15.213], [2.186, 3.355, 17.196], [4.717, 8.449, 12.57], [0.667, 8.255, 14.602], [2.582, 7.375, 13.487], [8.071, 0.704, 14.969], [9.13, 8.258, 15.787], [9.301, 4.85, 11.692], [9.494, 6.909, 18.712], [7.381, 2.566, 13.796], [9.392, 1.905, 19.187], [5.897, 3.433, 17.404], [2.805, 5.37, 12.584], [0.329, 4.515, 17.584], [7.267, 9.103, 14.707], [9.333, 2.728, 12.342], [2.424, 7.594, 16.209]]}, "run_times": ["melt and quench of 2 cells with the learned potential PET-MAD, 64 runs (160 atoms): 1,933 to 5,438 s each on 4 vCPUs (AMD EPYC, Intel Xeon).", "r²SCAN relaxation, 127 runs (160 atoms): 93 to 488 s each on 16 vCPUs (AMD EPYC, Intel Xeon).", "HSE06 single point, 4 runs (160 atoms): 426 to 916 s each on 16 vCPUs (AMD EPYC, Intel Xeon)."]}